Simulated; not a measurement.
{"formula": "SrBi6O4(PO4)4", "space_group": "P-1", "property": "point defect", "of": {"defect": "interstitial Bi"}, "method": {"name": "r²SCAN supercell at one k-point, searched from several starting structures in PBEsol, corrected for its size, and set against HSE06's band edges", "program": "VASP 6.6.1, with our DFT code for the band edges and the permittivity, and pydefect 0.10.1 for the correction", "known_error": "This sort of defect wasn't checked systematically, but donors' levels deeper than 0.1 eV were 0.4 eV from measured ones on average, and anion vacancies' 0.6 eV; formation energies were 0.5 eV off for Schottky and Frenkel pairs, nearly all in halides, and a like calculation of neutral oxygen vacancies was 0.8 eV off."}, "notes": ["Charges from +3 to −1 were calculated, in a supercell of 93 atoms whose images lie 10.1 Å apart. There, at one mean-value k-point, away from Γ, VASP relaxed 19 defect structures with PBEsol, and then, with r²SCAN, the best at each charge that the defect held. A relaxation stops, often at its first step in the second functional, once it is predicted to gain under 4 meV more in the first or 8 meV in the second, and that gain is counted. One that runs out of steps may have up to 50 meV left. The size correction (after Kumagai and Oba) uses a static permittivity of 17 to 58 by axis.", "The band edges are HSE06's, by our DFT code, 4.9 eV apart. Aligned by the mean electrostatic potential, HSE06's valence-band top lies 0.61 eV below r²SCAN's, and its conduction-band bottom 0.21 eV above r²SCAN's, whose gap is 4.11 eV with the supercell's settings. These values leave out spin–orbit coupling, which narrows the ground state's gap by 0.55 eV. Unless it is said below, a deep level stays put while those edges move, so its depth changes by that edge's shift.", "Each charge's spin was chosen at a k-point that splits degenerate levels, and in PBEsol unless another came close there, so a higher one may be the true one. Only its likeliest places were calculated, so a lower one may have been missed. Only the nearest neighbours are listed, so longer bonds may be left out.", "The remaining notes are on the crystal's structure and ground state.", "With spin–orbit coupling a gap in r²SCAN is usually too narrow, so it needn't be nearer the real one than the gap without."], "caution": "Some of these results are doubtful; see the notes after them.", "structure": {"cell": {"a": 6.979, "b": 7.625, "c": 9.215, "alpha": 107.25, "beta": 93.22, "gamma": 112.18}, "sites": [["Sr", "1a", 0, 0, 0], ["Bi", "2i", 0.1941, 0.6954, 0.6731], ["Bi", "2i", 0.3322, 0.1262, 0.5102], ["Bi", "2i", 0.4352, 0.7892, 0.0837], ["P", "2i", 0.0475, 0.2684, 0.7581], ["P", "2i", 0.3456, 0.3982, 0.2576], ["O", "2i", 0.0477, 0.7891, 0.4142], ["O", "2i", 0.1228, 0.8269, 0.1556], ["O", "2i", 0.1288, 0.261, 0.2782], ["O", "2i", 0.1493, 0.5005, 0.8333], ["O", "2i", 0.2123, 0.1779, 0.76], ["O", "2i", 0.3226, 0.9057, 0.9011], ["O", "2i", 0.353, 0.3261, 0.0844], ["O", "2i", 0.3737, 0.6196, 0.314], ["O", "2i", 0.4449, 0.9702, 0.6343], ["O", "2i", 0.4805, 0.6218, 0.6457]], "relaxed_in": "r²SCAN", "starting_structure": "a measured one from the Crystallography Open Database"}, "values": {"stable_charges": null, "transition_levels": null, "formation_energy_with_fermi_level_at_valence_band_top_eV": null, "formation_energy_with_fermi_level_in_mid_gap_eV": null}, "ground_state": {"method": "r²SCAN", "program": "our DFT code", "energy_above_hull_meV_per_atom": 0, "magnetic_order": "none"}, "notes_on_the_results": {"notes": ["The defect's levels aren't settled, since at a charge of +3 a run didn't finish or didn't settle.", "The study goes on without counting those runs of the defect, so none of the numbers below is settled. As the Fermi level rises through the gap, the defect's charge goes from +3 to +1, then 0, then −1. (+3/+1) lies 3.05 eV above the valence-band top and 1.89 eV below the conduction-band bottom. It takes more than one electron at once, but there the charge +2 lies 0.03 eV higher, so near that a negative U isn't shown. (+1/0) lies 3.09 eV above the valence-band top and 1.84 eV below the conduction-band bottom. (0/−1) lies 3.56 eV above the valence-band top and 1.37 eV below the conduction-band bottom.", "At a charge of +3, it has 6 O at 2.29 to 2.54 Å. At a charge of +1, it has 4 O at 2.28 to 2.67 Å, and 2 O atoms have moved 0.6 to 0.8 Å off their sites. At a charge of 0, with one unpaired electron and 72% of the atoms' spin on one Bi, it has 4 O at 2.33 to 2.77 Å. At a charge of −1, it has 2 O at 2.36 Å, and 6 O atoms have moved 0.6 to 0.8 Å away from it.", "Formation energy, not settled: 2.78 eV with the Fermi level in mid-gap (−4.62 eV at the valence-band top and 3.19 eV at the conduction-band bottom), under the conditions of growth that favour the defect most, with a chemical potential, counted from the element at 0 K, of 0.00 eV for Bi, in equilibrium with elemental Bi. Under the conditions that favour it least, it costs 2.00 eV more. Where the energy is below zero, the defect would form until it had moved the Fermi level.", "At a charge of +1 the defect can capture a hole from the valence-band top, which frees 3.02 eV. Its luminescence isn't settled, since its levels aren't, so these numbers are only for information. The atoms then move, by 7.1 amu^½ Å in mass-weighted distance, and give 0.97 eV to phonons, so the emission peaks at 2.05 eV. Of that relaxation, 0.35 eV is the correction for the cell's size, mostly for the ions' polarisation beyond it. The motion and its forces are only those within the cell. By the forces that set off that motion, the phonons' mean energy is 48 meV, and so the Huang–Rhys factor is 20. That makes the band 0.51 eV wide at half its height in the cold, and 0.59 eV at 300 K. The two states' parabolas cross 1.1 eV up, which is the classical barrier to capture without light. Any error in HSE06's gap passes into these energies. This capture is at the level (+2/+1), 3.02 eV above the valence-band top and 1.91 eV below the conduction-band bottom. That isn't among the levels above, since the state at a charge of +2 misses being stable by 0.03 eV where it comes nearest. In that state, with one unpaired electron and 49% of the atoms' spin on one Bi, it has 6 O at 2.30 to 2.74 Å.", "At a charge of +3 at least one starting structure didn't settle, or rearranged the whole cell, and is left out. The search stops at a charge of +3, though the defect has more electrons to lose. So a level may be missing, and the formation energy too high where the Fermi level is low.", "The remaining notes are on the crystal's structure and ground state.", "Without spin–orbit coupling, a wide gap in r²SCAN of an oxide of Bi is typically within about 10% of the measured edge of absorption."]}, "run_times": {"this_property": ["Our DFT code, r²SCAN single point (31 atoms, 24 k-points): 7 s on 16 vCPUs (AMD EPYC).", "Our DFT code, HSE06 single point with band energies (31 atoms, 18 k-points, bands at 4 k-points): 3.6 min on 16 vCPUs (AMD EPYC).", "Our DFT code, r²SCAN single point with band energies (31 atoms, 60 k-points, bands at 4 k-points): 19 s on 16 vCPUs (AMD EPYC).", "Our DFT code, r²SCAN DFPT Γ-point phonons, permittivity and Born charges with their ground state (31 atoms, 24 k-points, further k-points of its own for the field's response): 2.0 min on 16 vCPUs (AMD EPYC).", "pydefect, finite-size charge corrections, 25 runs: 2 to 3 s each on 4 vCPUs (AMD EPYC), summing to 63 s.", "Its runs, timed or not, include those on the perfect crystal, and any on an element, but not those behind its hull of competing phases."]}}